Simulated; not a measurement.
{"formula": "Mn3Ga", "space_group": "P4mm", "property": "electric field gradients and quadrupole couplings", "method": {"name": "r²SCAN", "program": "dft", "known_error": "In our tests on 74 crystals, none a known magnet or with a U, 83 quadrupole couplings lay typically 10% from the measured ones, but small ones can be far off, and in four salts with nearly degenerate d orbitals Fe's Mössbauer splittings were mostly 1.6 to 3 times too large."}, "notes": ["The gradients are for atoms at rest. Vzz is the tensor's principal value of largest size. A coupling is the size of eQVzz/h, for the isotope's tabulated quadrupole moment Q (Stone, IAEA, INDC(NDS)-0833, 2021). A site's number counts its element's sites in the structure's order.", "The gradients are those of the magnetic state, whose order, uneven filling of the orbitals or slight distortion can give a site a gradient or an asymmetry that the structure's symmetry forbids. Where it makes a site's atoms differ, the largest is given. An NQR line leaves out the hyperfine field of that order, which would split it.", "The remaining notes are on the crystal's structure and ground state.", "r²SCAN can give a metal moments that are too large, or that the real one lacks, and can choose the wrong order.", "r²SCAN's large moments on Mn made several metals' volumes over 5% too large in our tests."], "caution": "Some of these results are doubtful; see the notes after them.", "values": {"sites": {"Mn1": {"Vzz_1e21_V_per_m2": -3.78, "asymmetry": 0.0, "isotope": "55Mn", "quadrupole_coupling_size_MHz": 30.2, "highest_NQR_line_MHz": 9.05}, "Mn2": {"Vzz_1e21_V_per_m2": -3.05, "asymmetry": 0.28, "isotope": "55Mn", "quadrupole_coupling_size_MHz": 24.3, "highest_NQR_line_MHz": 7.19}, "Ga": {"Vzz_1e21_V_per_m2": 0.9, "asymmetry": 0.0, "Vzz_axis": "along c", "isotope": "69Ga", "quadrupole_coupling_size_MHz": 3.73, "highest_NQR_line_MHz": 1.87}}}, "structure": {"cell": {"a": 3.852, "c": 3.842}, "sites": [["Mn", "1a", 0, 0, 0], ["Mn", "2c", 0.5, 0, 0.4814], ["Ga", "1b", 0.5, 0.5, 0.9648]], "relaxed_in": "r²SCAN", "starting_structure": "a calculated one from the Alexandria database"}, "ground_state": {"method": "r²SCAN", "program": "dft", "energy_above_hull_meV_per_atom": 47, "magnetic_order": "antiferromagnetic", "kind_of_order_is_decided_in_this_method": false}, "notes_on_the_results": {"notes": ["By Löwdin's projections, Ga's p orbital along the axis of Vzz holds 1.00 electrons, and the two across it 1.02 each on average. These counts move charge from anions to cations, so they compare only between sites with like neighbours, and to about 0.03 electron. In our tests an imbalance of under 0.2 electron followed the gradient poorly.", "At Mn1 and Mn2, a coarser mesh of k-points may change the gradient by up to a quarter, or by 0.04 × 10²¹ V/m² where it is small.", "The remaining notes are on the crystal's structure and ground state.", "The crystal's relaxation moved far from the starting structure.", "The crystal's relaxation began in space group Pmm2 with 4 atoms in the primitive cell, and ended within 0.03 Å of the higher symmetry of space group P4mm.", "The crystal lies 47 meV per atom above another structure of this formula, one from the Materials Project in space group I4/mmm.", "Another structure of this formula, one from the Materials Project in space group P6_3/mmc, lies 28 meV per atom below the crystal.", "The magnetic order is undecided, since the lowest states are too close to rank with confidence."]}, "run_times": {"this_property": ["r²SCAN single point with electric field gradients, 2 runs (8 atoms, spin-polarised): 31 s (1,620 k-points) and 49 s (3,388 k-points) on 16 vCPUs (AMD EPYC).", "r²SCAN single point (8 atoms, 810 k-points, spin-polarised): 88 s on 4 vCPUs (Intel Xeon).", "Together these used 27 vCPU-minutes."]}}